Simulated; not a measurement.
{"formula": "CaPt2Sn", "space_group": "P6_3/mmc", "property": "relaxed structure and formation energy", "method": {"name": "r²SCAN", "program": "our DFT code", "known_error": "On alloys and other crystals with few anions or none in our tests, it missed measured formation enthalpies by 0.05 eV per atom and volumes by 1.5% on average. Its competing phases and elements may have used any of our builds. Put on one zero, their energies agreed within 0.13 meV per atom in nine of ten, but about one magnetic run in fifty ended in another state."}, "notes": ["A learned potential took the relaxation's first steps, and DFT finished it. No distortion of lower symmetry was looked for, except any that an order of spins or orbitals brings, so the crystal may be unstable against one.", "The values with spin–orbit coupling rest on a further run, with no atom moved. All the others leave it out. In our tests on six compounds, our DFT code and VASP differed by 0.01 eV per atom on average in the coupling's effect on the formation energy.", "The hull is built from a list of measured and predicted phases of these elements, in the same method. Most of those were relaxed by a learned potential and then loosely by DFT, which in a few left the potential's cell as it was.", "In our tests the cohesive energies of 22 transition metals missed by 0.4 eV per atom on average, and a compound carries its elements' errors in proportion.", "The states at the Fermi level are averaged over about 0.1 eV.", "The formation energy is relative to fcc Ca, fcc Pt and grey Sn.", "Our list of phases has no other structure of this formula, so none was compared.", "r²SCAN puts grey tin, the reference for Sn, about 0.1 eV per atom too far below white tin, the metal (against the real difference in Mehl et al., arXiv:2010.07168). So a metal's formation energy can be about 0.1 eV too high for each Sn atom, as our fit to measured intermetallics also finds, with a wide scatter. That changes its energy above the hull only where elemental Sn is a competing phase."], "structure": {"cell": {"a": 4.53, "c": 9.154}, "sites": [["Ca", "2c", "1/3", "2/3", 0.25], ["Pt", "4f", "1/3", "2/3", 0.5845], ["Sn", "2a", 0, 0, 0]], "relaxed_in": "r²SCAN", "before_relaxation": {"source": "a calculated one from the Alexandria database", "space_group": "P6_3/mmc", "cell": {"a": 4.571, "c": 9.169}, "sites": [["Ca", "2c", "1/3", "2/3", 0.25], ["Pt", "4f", "1/3", "2/3", 0.5876], ["Sn", "2a", 0, 0, 0]]}}, "values": {"formation_energy_eV_per_atom": -0.822, "energy_above_hull_meV_per_atom": 89, "cohesive_energy_eV_per_atom": 5.0, "band_gap_eV": 0.0, "states_at_fermi_level_per_eV_per_atom": 0.53, "unenhanced_sommerfeld_coefficient_mJ_per_K2_per_mol_of_atoms": 1.24, "density_g_per_cm3": 11.21, "volume_Å3_per_atom": 20.34, "magnetic_order": "none", "formation_energy_with_spin_orbit_eV_per_atom": -0.779, "band_gap_with_spin_orbit_eV": 0.0, "states_at_fermi_level_with_spin_orbit_per_eV_per_atom": 0.52, "dimensions_of_bonding": 3, "is_polar": false, "nearest_neighbours_Å": {"Pt–Sn": 2.73, "Ca–Pt": 3.02}, "neighbours": {"Ca": "8 Pt (6 at 3.02 and 2 at 3.06 Å) and 6 Sn at 3.48 Å", "Pt": "3 Sn at 2.73 Å, 4 Ca (3 at 3.02 and 1 at 3.06 Å) and 4 Pt (1 at 3.03 and 3 at 3.04 Å)", "Sn": "6 Pt at 2.73 Å and 6 Ca at 3.48 Å"}, "lowest_mixture_of_other_formulas": [{"formula": "CaPt2", "space_group": "Fd-3m", "share_of_atoms": 0.375, "formation_energy_eV_per_atom": -1.024, "structure_is_from": "the Materials Project"}, {"formula": "CaPtSn", "space_group": "Pnma", "share_of_atoms": 0.375, "formation_energy_eV_per_atom": -1.0, "structure_is_from": "the Materials Project"}, {"formula": "PtSn", "space_group": "P6_3/mmc", "share_of_atoms": 0.25, "formation_energy_eV_per_atom": -0.607, "structure_is_from": "the Materials Project"}], "energy_above_that_mixture_meV_per_atom": 89}, "notes_on_the_results": {"notes": ["No lower state came from starting with parallel or opposed spins."]}, "run_times": {"relaxation_and_ground_state": ["The learned potential PET-MAD, first guess at the structure, which DFT may not use (8 atoms): 12 s on 4 vCPUs (Intel Xeon).", "Our DFT code, r²SCAN single point, 9 runs (8 atoms): from 9 s (256 k-points, light settings) to 27 s (256 k-points, spin-polarised, light settings) on 4 vCPUs (Intel Xeon), summing to 2.8 min.", "Our DFT code, r²SCAN single point, 2 runs (16 atoms, 128 k-points, spin-polarised, light settings): 18 to 21 s each on 16 vCPUs (Intel Xeon).", "Our DFT code, r²SCAN relaxation (8 atoms, 256 k-points, 6 steps): 29 s on 4 vCPUs (Intel Xeon).", "Our DFT code, r²SCAN single point with band energies (8 atoms, 405 k-points, bands at 128 k-points): 36 s on 4 vCPUs (Intel Xeon).", "Our DFT code, r²SCAN single point with density of states (8 atoms, 196 k-points, 1,568-point k-mesh for the density of states): 30 s on 4 vCPUs (Intel Xeon).", "Our DFT code, r²SCAN+SOC single point with density of states (8 atoms, 196 k-points, 1,568-point k-mesh for the density of states): 21 s on 16 vCPUs (Intel Xeon).", "Together these used 34 vCPU-minutes."]}}